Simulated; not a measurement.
{"formula": "Y3Te2S", "space_group": "I4/mmm", "property": "Bader charges", "method": {"name": "r²SCAN+rVV10, with Bader's analysis of the density", "program": "our DFT code", "known_error": "In our tests on over 100 crystals, our DFT code's and VASP's mean charges of an element differed by 0.01 e in the median, and by about 0.3 e at most, in perchlorates, where our DFT code's match a calculation with all the electrons."}, "notes": ["A Bader charge is not an oxidation state: in a salt it's usually smaller, and in an alloy it also counts how the atoms share the space.", "Our own script averages the atoms' charges, and gives any maximum of the density on a bond between two like atoms of a non-metal or metalloid to those atoms.", "Electrons between the atoms, as in an electride, count as an atom's unless the density has a maximum there.", "The values leave out spin–orbit coupling."], "values": {"mean_charges_e": {"Y": 1.62, "Te": -1.51, "S": -1.84}, "mean_basin_volumes_Å3": {"Y": 17.0, "Te": 39.1, "S": 29.9}}, "structure": {"cell": {"a": 4.156, "c": 18.41}, "sites": [["Y", "2a", 0, 0, 0], ["Y", "4e", 0, 0, 0.3589], ["Te", "4e", 0, 0, 0.1741], ["S", "2b", 0, 0, 0.5]], "relaxed_in": "r²SCAN+rVV10", "starting_structure": "a calculated one from the Alexandria database"}, "ground_state": {"method": "r²SCAN+rVV10", "program": "our DFT code", "energy_above_hull_meV_per_atom": 94, "magnetic_order": "none"}, "run_times": {"this_property": ["Our DFT code, r²SCAN+rVV10 single point with Bader charges (6 atoms, 576 k-points): 13 s on 4 vCPUs (Intel Xeon)."]}}